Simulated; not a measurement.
{"film": "amorphous InGaZnO₄ of low density (5.24 g/cm³)", "defect": "one H in an oxygen vacancy", "method": "Plane-wave PAW DFT in VASP 6.6.1, with the potentials In_d, Ga_d_GW, Zn, O and H, at 450 eV, in a periodic amorphous cell of about 72 metal atoms, made self-consistent at the one k-point (¼, ¼, ¼). Each run begins with a rough one in PBEsol, which in a charged cell gives a BRMIX warning, as it starts from neutral atoms. Every run is a single point at a structure that r²SCAN relaxed in our DFT code, in a cell that a learned potential had quenched. A defect's structure is a minimum from a search about one site. It needn't be the lowest there, nor its charge the stable one. The cell has one defect for about 100 O, and a uniform background cancels any charge. Its O are matched to the perfect film's by the least movement, which also names any vacant site, and a distance from the defect is from the nearest of that site and its H. r²SCAN and LAK are meta-GGAs, and HSE06 is a screened hybrid. A quadrupole coupling, as NMR sees it, is C_Q = eQV_zz/h, where V_zz is the largest principal value in size of the electric field gradient at the nucleus, with the atoms at rest and no spin. η is that tensor's asymmetry, from 0 to 1, and near 1 the sign of C_Q means little. Q is 2.85783 for ²H, −25.58 for ¹⁷O, 772 for ¹¹⁵In, 107 for ⁷¹Ga and 122 for ⁶⁷Zn, in mb (Pyykkö, Mol. Phys. 116, 1328, 2018), the last good to 8%. The cores are frozen, so their polarisation is left out. The atoms described are any H, any hydroxyl's O, the nearest metal to any H on metal and, where electrons are trapped, the nearby metal or pair of metals whose spheres gain most s electrons in r²SCAN. Beside an H, those must also match the metals that hold the electrons in our DFT code. If that leaves no O or no metal, the most changed one is added, which is that within 4 Å whose 1s level the defect moves most, up or down. In, Ga and Zn count as bonded to O within 2.65, 2.35 and 2.5 Å, and to H within 2.45, 2.2 and 2.25, and H to O within 1.3.", "film's_making": "The film is modelled by 8 cubic, periodic and stoichiometric cells of 168 atoms, with no surface and no hydrogen of their own. A learned potential cooled each from a melt, at 10 K/ps from 1,900 to 700 K, in a swollen box that it then released, which left it less dense, with wider voids. r²SCAN relaxed the cells to zero pressure, though a cube keeps a shear stress of about 1 GPa, and aged them: it put a vacancy (neutral, and +2) or a proton at each O, or a hydride beside each metal atom, relaxed, undid that and relaxed again, and kept any form that was over 0.04 eV lower with no O–O or metal–metal bond. A wider search can still find lower ones. A sputtered or ALD film isn't made so, and its structure may differ.", "known_errors": "Against PySCF's r²SCAN with all electrons in 11 small molecules, the gradients at In, Ga and Zn were on average 10 to 12% too small with the usual potentials, and 2 to 4% with semicore ones, which free the next s and p shells. With either they were about 4% too small at O, and 3% too large at H. In four cells of amorphous InGaZnO₄, semicore potentials raised In's by 10%, Ga's by 9% and Zn's by 4%. No value here is corrected for that. In five defects' cells with the usual potentials, a cutoff of 600 eV or four k-points moved an element's in r²SCAN by under 1% on average. No larger cell was tried, and no second code has repeated a film.", "lab_check": "Against seven measured couplings of Zn, Ga and O in crystalline oxides and hydroxides, r²SCAN's median miss was 20%, which misses our bar of 15%, LAK's 20% and HSE06's 18%. r²SCAN's were 20 to 26% too small at three Ga, 43% at the one Zn, and up to 17% too large at three O. With semicore potentials, which we tried afterwards, its median miss was 18%. We found none at In or H, or in a film.", "series": "Quadrupole couplings: single H atoms in oxygen vacancies in amorphous InGaZnO₄ of low density (5.24 g/cm³)", "cell": {"name": "cell 1, site 167", "atoms_with_no_defect": "In24 Ga24 Zn24 O96", "side_Å": 13.43, "film's_density_g/cm³": 5.24}, "charge": "+1", "hydrogen_is": "H on metal", "metals_about_the_vacant_site_in_the_perfect_film": "InGaZn", "atoms_within_4_Å_of_the_defect_or_described_below,_by_their_numbers_in_this_cell,_xyz_in_Å": "the vacant site: 0.00 0.57 0.08; H 167: 0.00 0.00 0.00; Zn 51: 1.32 -0.16 1.22; In 23: -1.58 -0.43 -1.10; O 163: -1.26 2.52 -0.96; Zn 53: -1.60 0.01 2.20; O 112: -2.33 -1.30 0.80; O 161: -1.64 1.95 1.94; Ga 38: -1.04 3.20 0.73; O 146: 1.66 1.48 2.33; O 122: 0.09 -0.66 2.91; O 80: 2.64 -1.43 0.68; O 73: -0.95 0.48 -2.91; In 18: 0.15 2.37 -2.51; O 159: 1.32 -1.83 -2.25; O 158: -1.41 -2.47 -1.66; Zn 68: -1.82 -3.16 0.26; O 99: 1.62 1.19 -3.32; Ga 40: 0.82 0.83 3.83; O 76: 0.34 4.27 1.15; In 3: 2.58 -2.72 -0.98; In 0: 0.68 -0.64 -3.84", "nuclei": [{"nucleus": "²H of atom 167", "is": "an H on metal", "neighbours_(and_how_many_O_each_metal_has)": "Zn at 1.81 Å (3 O), In at 1.97 Å (4 O); nearest O at 2.79 and 2.97 Å", "C_Q_MHz": {"r²SCAN": 0.053, "LAK": 0.055, "HSE06": 0.056}, "η": {"r²SCAN": 0.08, "LAK": 0.08, "HSE06": 0.07}}, {"nucleus": "¹⁷O of atom 163", "is": "the most changed O within 4 Å", "neighbours_(and_how_many_O_each_metal_has)": "Ga at 1.84 Å (4 O), Ga at 1.93 Å (5 O), In at 2.11 Å (5 O)", "from_the_defect_Å": 2.54, "in_the_perfect_film": "Ga at 1.86 Å (4 O), Ga at 1.86 Å (4 O), In at 2.11 Å (5 O)", "moved_from_there_Å": 0.25, "in_the_perfect_film_in_r²SCAN": {"C_Q_MHz": 5.33, "η": 0.36}, "C_Q_MHz": {"r²SCAN": 3.55, "LAK": 3.25, "HSE06": 3.76}, "η": {"r²SCAN": 0.22, "LAK": 0.18, "HSE06": 0.26}}, {"nucleus": "⁶⁷Zn of atom 51", "is": "the nearest metal to an H on metal", "neighbours": "O at 1.91, 2.00 and 2.14 Å; H at 1.81 Å; nearest metal Ga at 2.83 Å", "from_the_defect_Å": 1.81, "in_the_perfect_film": "O at 1.90, 1.95, 2.03 and 2.21 Å; nearest metal Ga at 2.87 Å", "moved_from_there_Å": 0.07, "in_the_perfect_film_in_r²SCAN": {"C_Q_MHz": 25.8, "η": 0.9}, "C_Q_MHz": {"r²SCAN": -21.9, "LAK": -22.1, "HSE06": -22.8}, "η": {"r²SCAN": 0.74, "LAK": 0.76, "HSE06": 0.73}}], "other_atoms_within_4_Å": {"columns": "the atom (and its neighbours), its distance from the defect in Å, C_Q in MHz in the perfect film in r²SCAN, the same here in r²SCAN, LAK and HSE06, and η here in r²SCAN", "rows": ["In 23 (4 O and 1 H, was 5 O) 1.97 207 214 212 227 0.20", "Zn 53 (4 O) 2.71 20.5 21.1 21.5 21.3 0.45", "O 112 (InGaZn2) 2.79 2.59 2.52 2.40 2.60 0.92", "O 161 (InGaZn) 2.84 4.73 5.40 4.98 5.66 0.41", "Ga 38 (4 O) 2.89 20.7 26.6 26.7 27.4 0.53", "O 146 (InGaZn) 2.94 4.79 5.71 5.28 5.95 0.24", "O 122 (InGaZn2) 2.98 1.75 -1.76 -1.52 -1.91 0.83", "O 80 (InGaZn) 3.08 4.90 5.06 4.64 5.23 0.51", "O 73 (In3Ga) 3.10 -3.14 -3.52 -3.40 -3.58 0.22", "In 18 (5 O) 3.16 167 162 160 170 0.69", "O 159 (In3) 3.19 -4.83 -4.88 -4.41 -5.18 0.78", "O 158 (In2GaZn) 3.29 -2.89 -2.72 -2.59 -2.85 0.59", "Zn 68 (4 O) 3.66 -25.7 -26.2 -26.4 -27.6 0.59", "O 99 (In3) 3.81 4.71 4.61 4.07 4.95 0.66", "Ga 40 (4 O) 3.85 16.3 17.2 17.2 17.8 0.91", "O 76 (Ga2Zn) 3.86 5.25 4.89 4.47 5.08 0.42", "In 3 (5 O) 3.88 350 353 347 372 0.48", "In 0 (6 O) 3.96 -143 -131 -129 -139 0.59"]}, "run_times": ["r²SCAN ground state, with core levels and field gradients, in VASP, 2 runs (168 atoms): 755 to 1,159 s each on 16 vCPUs (AMD EPYC).", "LAK ground state, with core levels and field gradients, in VASP (168 atoms): 1,100 s on 16 vCPUs (AMD EPYC).", "HSE06 ground state, with core levels and field gradients, in VASP (168 atoms): 3,675 s on 16 vCPUs (AMD EPYC)."]}